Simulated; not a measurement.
{"formula": "BaPdAl", "space_group": "P4/nmm", "property": "one free layer's structure and bands, and the energy to peel it off the crystal", "method": {"name": "r²SCAN+rVV10", "program": "dft", "known_error": "In our tests its exfoliation energies lay within the wide scatter of measurements for three crystals and 35% under the one measurement for a fourth, and of gapless layers only graphene has been compared, whose work function it put 0.3 eV too low."}, "notes": ["The layer's values leave out spin–orbit coupling.", "The layer was relaxed with about 14 Å of vacuum between its images, keeping its symmetry, and wasn't tested for distortions or unstable vibrations. Its cell is converged to about 0.3% by its stress, with any steps made between relaxations in fixed cells.", "The space group and the ground state are the bulk crystal's, as are the sizes of the errors in the later notes, though their warnings about the method hold for the layer too."], "caution": "Some of these results are doubtful; see the notes after them.", "structure": {"free_layer": {"layer_group_in_its_standard_setting": "p4/nmm", "cell": {"a": 4.236, "b": 4.236, "gamma": 90.0}, "columns": ["element", "x", "y", "height_Å"], "atoms": [["Ba", 0.5, 0.5, -2.905], ["Ba", 0.0, 0.0, 2.905], ["Pd", 0.0, 0.0, -1.377], ["Pd", 0.5, 0.5, 1.377], ["Al", 0.0, 0.5, 0.0], ["Al", 0.5, 0.0, 0.0]], "relaxed_in": "r²SCAN+rVV10"}, "bulk_crystal": {"origin_choice": 2, "cell": {"a": 4.273, "c": 8.974}, "sites": [["Ba", "2c", 0.25, 0.25, 0.3187], ["Pd", "2c", 0.25, 0.25, 0.8473], ["Al", "2a", 0.75, 0.25, 0]], "relaxed_in": "r²SCAN+rVV10", "starting_structure": "a calculated one from the Alexandria database"}}, "values": {"exfoliation_energy_meV_per_Å2": 32.2, "exfoliation_energy_meV_per_atom": 98, "layer_band_gap_eV": 0.0, "layer_states_at_fermi_level_per_eV_per_atom": 0.71, "layer_work_function_eV": 2.12, "layer_magnetic_order": "none", "layer_thickness_between_outermost_nuclei_Å": 5.81, "layer_strain_when_freed_percent": -0.9, "layer_spacing_in_the_crystal_Å": 8.97, "shortest_contact_between_layers_Å": 4.44}, "ground_state": {"method": "r²SCAN+rVV10", "program": "dft", "energy_above_hull_meV_per_atom": 34, "magnetic_order": "none"}, "notes_on_the_results": {"notes": ["Those differ slightly, which adds to the error of any difference between the runs, and can by itself fail a check.", "The shortest contact between the crystal's layers is Ba–Ba, which may be partly a chemical bond, unlike those in the van der Waals crystals of our tests.", "The remaining notes are on the crystal's structure and ground state.", "Another structure of this formula, one built by analogy with a form of BaPdGa, in space group P2_13, lies 28 meV per atom below the crystal."]}, "run_times": {"this_property": ["r²SCAN+rVV10 single point, 2 runs (6 atoms, 1,352 k-points): 10 s each on 16 vCPUs (AMD EPYC).", "r²SCAN+rVV10 single point, 4 runs (6 atoms, 169 k-points, cell with vacuum): from 13 s to 52 s (spin-polarised) on 4 vCPUs (AMD EPYC), summing to 2.2 min.", "r²SCAN+rVV10 relaxation in a fixed cell, 3 runs (6 atoms, 169 k-points, cell with vacuum, 4 steps): 23 to 24 s each on 16 vCPUs, summing to 70 s.", "r²SCAN+rVV10 single point with band energies (6 atoms, 169 k-points, bands at 77 k-points, cell with vacuum): 10 s on 16 vCPUs (Intel Xeon).", "Together these used 35 vCPU-minutes."]}}